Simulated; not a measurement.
{"material": "amorphous Nb₅₁Ti₄₉ oxide", "family": "optical oxide films and glasses", "design": {"base": "Ti", "second": "Nb", "second_percent": 51, "third": null, "third_percent": 0, "fourth": null, "fourth_percent": 0}, "nominal_atomic_percent": {"Nb": 15.67, "O": 69.28, "Ti": 15.05}, "method": "One cell of this glass, which learned potentials quenched from the melt and DFT then relaxed. One cell's values scatter about the glass's. Springs kept the hot anions from pairing. So fast a quench leaves more disorder than a real glass has, and the composition may really crystallise or unmix. VASP then calculated the cells in r²SCAN+rVV10 at one k-point, without spin. A cell counts as relaxed if no force is over 0.15 eV/Å. A learned potential proposes how the ions follow a strain or a field, and directions in which it slides are pinned. That can leave one cell's modulus a fifth too high. The moduli are Voigt's averages, an upper bound. Neighbours are counted within 1.32 times the cation's usual distance to its three nearest anions, and their means are over the cations. The mean bond length averages each kind of bond's median. The formation energy is from the elements' crystals and molecules, whose runs had their own cutoff and k-meshes, with no correction. The electrons' responses are plain r²SCAN's. The spectrum is of independent electrons on a finer mesh, with the empty bands raised by HSE06's shift. Tauc's line is fitted where α is 30,000 to 200,000 per cm, and no gap is given where it ends well below the cells' lowest transitions. The index is at 633 nm, from ε∞ in a finite field, with that spectrum's dispersion.", "check_against_measurements": {"summary": "Against measurements on dense films and bulk glasses of oxides and oxynitrides, this method's mean error, and its root-mean-square error in a change, were: density 1% low and 5% (45 cases); Young's modulus 18% low and 21% (29 cases); index 1% high and 3% (34 cases); dielectric constant κ 3% low and 37% (76 cases); Tauc gap 13% low and 23% (31 cases, and 1 with no value). Over amorphous materials of all sorts, they were 1% high and 2% for 50 bond lengths, and 1% high and 13% for 53 coordination numbers. No formation energy or thermal conductivity was compared.", "properties": {"density": {"bar": "met", "least_change_taken_as_resolved": "12%"}, "Young's modulus": {"bar": "missed, with an error in a change of 21% (23% among films), against a bar of 11% and 64% for predicting no change", "least_change_taken_as_resolved": "26%"}, "refractive index": {"bar": "missed, with an error in a change of 4.1% among films, against a bar of 3.5% and 19% for predicting no change", "least_change_taken_as_resolved": "7%"}, "dielectric constant κ": {"bar": "missed, with an error in a change of 37% (45% among films), against a bar of 15% and 90% for predicting no change", "least_change_taken_as_resolved": "57%"}, "Tauc gap": {"bar": "missed, with an error in a change of 23%, against a bar of 9% and 39% for predicting no change", "least_change_taken_as_resolved": "26%"}, "mean bond length": {"bar": "missed, with an error in a change of 2.7% among films, against a bar of 2% and 22% for predicting no change", "least_change_taken_as_resolved": "4%"}, "mean coordination number": {"bar": "missed, with an error in a change of 13% (15% among films), against a bar of 10% and 69% for predicting no change", "least_change_taken_as_resolved": "17%"}}}, "atoms_in_the_cell": {"Nb": 16, "O": 72, "Ti": 16}, "density_g_per_cm3": 4.265, "youngs_modulus_gpa": 92.416, "mean_coordination": 5.531, "mean_bond_length_angstrom": 1.945, "formation_energy_ev_per_atom": -3.043, "static_dielectric_constant": 30.198, "refractive_index": 2.328, "tauc_gap_ev": 4.013, "bulk_modulus_gpa": 77.189, "shear_modulus_gpa": 35.532, "electronic_dielectric_constant": 5.101, "hse06_gap_between_levels_at_gamma_ev": 4.115, "failures": [], "structure_from_the_learned_potential": {"cubic_cell_side_angstrom": 10.956, "positions_angstrom": {"Nb": [[0.984, 5.35, 3.143], [4.342, 5.495, 8.82], [8.082, 9.537, 1.567], [3.376, 4.133, 1.041], [8.099, 9.647, 4.663], [10.427, 7.293, 5.089], [0.273, 10.776, 4.534], [0.926, 1.316, 1.572], [1.647, 3.52, 7.334], [4.783, 8.124, 2.122], [1.677, 0.347, 9.078], [7.18, 2.264, 4.723], [4.543, 0.805, 2.59], [7.239, 7.089, 6.704], [9.601, 6.865, 0.62], [9.249, 0.952, 7.543]], "O": [[5.364, 3.995, 8.396], [8.52, 10.695, 2.953], [5.247, 1.384, 0.849], [10.881, 7.114, 6.953], [6.044, 9.951, 9.452], [4.298, 1.392, 4.41], [9.123, 6.394, 4.107], [1.84, 9.353, 9.075], [0.3, 2.769, 6.131], [2.922, 4.956, 7.58], [9.744, 0.247, 5.653], [7.833, 2.25, 6.977], [0.032, 0.324, 8.125], [8.29, 8.135, 10.724], [8.07, 10.943, 0.331], [4.592, 9.081, 7.62], [8.907, 3.04, 4.643], [1.284, 8.46, 0.411], [7.216, 0.401, 5.078], [4.229, 3.095, 2.603], [2.625, 10.735, 7.375], [3.002, 7.406, 6.086], [6.567, 9.043, 5.912], [1.771, 0.662, 5.095], [0.328, 5.311, 4.964], [5.275, 0.694, 7.061], [7.448, 8.511, 3.312], [1.624, 2.362, 8.69], [1.025, 7.344, 3.751], [3.708, 9.91, 5.18], [6.967, 4.248, 3.184], [3.2, 7.361, 8.9], [4.337, 7.568, 3.987], [5.86, 3.073, 5.679], [6.276, 8.834, 0.944], [0.072, 1.623, 3.452], [1.156, 0.341, 10.894], [3.534, 1.026, 9.472], [1.87, 3.602, 3.951], [1.926, 2.863, 1.007], [7.169, 8.167, 8.231], [0.581, 10.383, 2.551], [2.701, 5.413, 2.171], [3.21, 4.858, 10.24], [3.91, 9.844, 10.899], [6.296, 1.607, 9.299], [8.383, 5.924, 1.524], [4.037, 4.915, 4.839], [1.149, 9.193, 5.426], [10.009, 9.06, 4.205], [5.653, 6.652, 9.816], [5.248, 4.255, 0.669], [10.651, 4.17, 2.703], [2.769, 0.736, 2.195], [5.917, 6.62, 2.321], [9.796, 8.62, 1.604], [0.246, 6.494, 1.609], [3.838, 7.346, 0.757], [5.09, 10.027, 2.761], [3.086, 2.567, 6.254], [5.376, 6.432, 7.163], [10.183, 1.784, 0.903], [0.148, 4.528, 8.021], [6.475, 1.756, 2.996], [9.23, 1.935, 9.19], [8.088, 10.587, 7.796], [6.531, 6.408, 4.975], [2.706, 8.806, 2.643], [8.404, 5.768, 7.332], [8.749, 8.138, 5.939], [10.033, 6.256, 9.866], [7.701, 3.022, 0.646]], "Ti": [[6.293, 3.229, 1.733], [6.57, 8.19, 10.039], [6.174, 10.01, 7.495], [10.693, 3.188, 4.437], [3.549, 3.22, 4.465], [4.988, 0.43, 10.225], [3.484, 0.608, 5.993], [7.372, 6.017, 3.245], [2.901, 8.713, 7.528], [10.105, 5.938, 8.083], [2.724, 8.577, 4.538], [2.895, 8.44, 10.477], [8.662, 1.692, 10.881], [4.571, 6.444, 5.454], [6.099, 2.374, 7.707], [0.884, 8.56, 2.103]]}}, "structure_relaxed_by_dft": {"cubic_cell_side_angstrom": 10.984, "positions_angstrom": {"Nb": [[0.982, 5.394, 3.171], [4.355, 5.525, 8.816], [8.107, 9.54, 1.584], [3.376, 4.147, 1.035], [8.143, 9.703, 4.682], [10.475, 7.333, 5.135], [0.272, 10.791, 4.524], [0.957, 1.283, 1.56], [1.651, 3.526, 7.324], [4.769, 8.156, 2.109], [1.675, 0.339, 9.085], [7.201, 2.28, 4.751], [4.566, 0.803, 2.608], [7.275, 7.145, 6.683], [9.627, 6.883, 0.611], [9.256, 0.955, 7.56]], "O": [[5.382, 4.018, 8.401], [8.554, 10.725, 2.972], [5.255, 1.365, 0.864], [10.934, 7.174, 7.012], [6.087, 9.982, 9.472], [4.297, 1.395, 4.427], [9.149, 6.445, 4.176], [1.864, 9.37, 9.112], [0.316, 2.768, 6.116], [2.928, 4.959, 7.59], [9.772, 0.244, 5.651], [7.825, 2.249, 6.982], [0.001, 0.335, 8.171], [8.324, 8.153, 10.741], [8.081, 10.978, 0.368], [4.579, 9.138, 7.637], [8.931, 3.026, 4.655], [1.307, 8.447, 0.407], [7.245, 0.41, 5.102], [4.23, 3.099, 2.619], [2.587, 10.765, 7.38], [3.022, 7.441, 6.099], [6.591, 9.059, 5.926], [1.779, 0.639, 5.084], [0.387, 5.383, 5.011], [5.262, 0.684, 7.055], [7.507, 8.536, 3.332], [1.647, 2.353, 8.679], [1.03, 7.377, 3.754], [3.726, 9.937, 5.188], [6.981, 4.28, 3.222], [3.198, 7.37, 8.901], [4.331, 7.578, 3.979], [5.853, 3.078, 5.698], [6.317, 8.832, 0.954], [0.073, 1.608, 3.433], [1.155, 0.307, 10.924], [3.518, 0.966, 9.545], [1.85, 3.61, 3.976], [1.955, 2.847, 1.008], [7.154, 8.173, 8.246], [0.587, 10.403, 2.542], [2.685, 5.411, 2.187], [3.249, 4.879, 10.266], [3.973, 9.8, 10.954], [6.231, 1.602, 9.289], [8.411, 5.961, 1.552], [4.026, 4.93, 4.851], [1.154, 9.198, 5.434], [10.064, 9.084, 4.194], [5.643, 6.689, 9.826], [5.259, 4.266, 0.704], [10.647, 4.209, 2.761], [2.781, 0.734, 2.225], [5.95, 6.668, 2.348], [9.835, 8.653, 1.577], [0.23, 6.525, 1.642], [3.829, 7.319, 0.775], [5.104, 10.043, 2.764], [3.088, 2.568, 6.253], [5.391, 6.466, 7.168], [10.247, 1.836, 0.903], [0.133, 4.534, 7.993], [6.471, 1.772, 3.025], [9.165, 1.896, 9.223], [8.101, 10.606, 7.785], [6.535, 6.442, 4.985], [2.712, 8.829, 2.646], [8.464, 5.833, 7.301], [8.814, 8.232, 5.99], [10.069, 6.22, 9.909], [7.703, 2.995, 0.674]], "Ti": [[6.313, 3.263, 1.781], [6.587, 8.213, 10.062], [6.178, 10.038, 7.513], [10.728, 3.159, 4.408], [3.549, 3.233, 4.459], [5.026, 0.431, 10.254], [3.492, 0.605, 5.998], [7.395, 6.067, 3.256], [2.891, 8.74, 7.545], [10.144, 5.965, 8.105], [2.737, 8.604, 4.547], [2.925, 8.436, 10.498], [8.713, 1.689, 10.962], [4.585, 6.463, 5.46], [6.086, 2.396, 7.697], [0.881, 8.568, 2.095]]}}, "run_times": ["melt and quench on the learned potential PET-MAD-S 1.6 (with VASP's single points, to correct its pressure), 6 runs (101 to 104 atoms): 4,523 to 9,401 s each on 4 vCPUs (AMD EPYC, Intel Xeon).", "r²SCAN+rVV10 relaxation in VASP, 6 runs (101 to 104 atoms): 862 to 3,298 s each on 16 vCPUs (AMD EPYC, Intel Xeon).", "r²SCAN response to a field in VASP, 4 runs (101 to 104 atoms): 2,591 to 4,402 s each on 16 vCPUs (AMD EPYC).", "r²SCAN+rVV10 force constants in VASP, 4 runs (101 to 104 atoms): 786 to 1,187 s each on 16 vCPUs (AMD EPYC).", "r²SCAN+rVV10 elastic constants in VASP, 6 runs (101 to 104 atoms): 1,039 to 4,014 s each on 16 vCPUs (AMD EPYC, Intel Xeon).", "HSE06 levels in VASP, 4 runs (101 to 104 atoms): 226 to 359 s each on 16 vCPUs (AMD EPYC).", "r²SCAN optical spectrum in VASP, 4 runs (101 to 104 atoms): 888 to 1,083 s each on 16 vCPUs (AMD EPYC, Intel Xeon)."]}